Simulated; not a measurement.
{"formula": "CsMn2Br6", "space_group": "C2/m", "property": "refractive index and optical absorption", "method": {"name": "r²SCAN+U+rVV10 by independent particles, moved to HSE06's gap, without excitons, local fields, phonons or spin–orbit coupling", "program": "dft", "known_error": "We have no test on magnets, and in our tests on 54 other crystals with direct gaps over 1.2 eV, it missed the refractive index measured below the gap by 3% on average."}, "notes": ["HSE06 can hold up moments and open a false gap in a compound that is really a metal, as many with one d electron or a mixed valence are.", "The onsets share the error of HSE06's gap. We have no test on such magnets, and in our tests on 44 magnetic insulators of 3d metals HSE06 missed the measured gap by 0.7 eV on average.", "Coordinates of k are in the reciprocal axes of the conventional cell.", "The remaining notes are on the crystal's structure and ground state.", "In our tests on five chlorides and bromides, the gap in r²SCAN with a U was up to 1.5 eV too narrow.", "r²SCAN+U+rVV10 can choose the wrong magnetic order, or give one to a crystal that really has none."], "caution": "Some of these results are doubtful; see the notes after them.", "values": {"refractive_index_at_long_wavelengths": 2.6, "electronic_permittivity": 6.74, "refractive_index_at_589_nm": 1.96, "refractive_index_at_589_nm_by_polarisation": {"nearly perpendicular to the bc plane": 1.66, "at 9° from c": 1.85, "along b": 2.34}, "birefringence_at_long_wavelengths": 1.255, "birefringence_at_589_nm": 0.682, "abbe_number": null, "onset_of_direct_absorption_at_1_per_μm_eV": 0.58, "onset_above_band_gap_eV": 0.03, "onset_of_direct_absorption_at_10_per_μm_eV": 0.65, "direct_absorption_at_589_nm_per_μm": 9.5, "efficiency_of_an_ideal_solar_cell_0.5_μm_thick_by_direct_absorption_percent": 15.3}, "structure": {"cell": {"a": 6.977, "b": 11.296, "c": 8.163, "beta": 92.8}, "sites": [["Cs", "2a", 0, 0, 0], ["Mn", "4h", 0, 0.3273, 0.5], ["Br", "4i", 0.3668, 0, 0.3178], ["Br", "8j", 0.1875, 0.1834, 0.689]], "relaxed_in": "r²SCAN+U+rVV10 (U = 1.7 eV on Mn)", "starting_structure": "a calculated one from the Alexandria database"}, "ground_state": {"method": "r²SCAN+U+rVV10", "program": "dft", "energy_above_hull_meV_per_atom": 81, "magnetic_order": "ferromagnetic", "kind_of_order_is_decided_in_this_method": false}, "notes_on_the_results": {"notes": ["Every transition is moved up by 0.37 eV, which makes the least direct gap 0.58 eV, as in HSE06. The band gap in HSE06 is 0.55 eV, and without phonons nothing is absorbed between the two.", "The transition across r²SCAN+U+rVV10's least direct gap, at the zone-boundary point k = (0.5, 0.5, −0.5), is weak: its Kane energy 2|p|²/m is 0.04 eV, as a mean over polarisations. No transition at that point up to 3.0 eV higher has a mean Kane energy of 1 eV. But absorption is strong just above that gap, so the transition across the least direct gap doesn't describe the edge.", "Some polarisation reaches 1 per μm at 0.58 eV, and at 0.96 eV all of them do, a spread of 0.38 eV. The first polarisation lies along b and the last at 9° from a, 90° apart.", "Up to 8 eV, the mean ε₂, smoothed by 0.1 eV, has peaks of 8.3 at 0.7 eV, 3.0 at 1.4 eV, 2.1 at 2.3 eV and 2.1 at 5.5 eV.", "Light of 589 nm lies above the direct gap, so the index there is the real part of a complex one, which we haven't tested and which can change fast with the wavelength. The mean index doesn't rise from 656 nm to 486, where it is 1.69 and 1.60, so it has no Abbe number.", "Sunlight (AM1.5G) offers 64.7 mA/cm² above the band gap of 0.55 eV, of which a film 500 nm thick on a mirror, with no reflection at its front, absorbs 58.1. With only the radiative loss of a perfect absorber with that gap, a film's efficiency would be 15.3%. That is as uncertain as the absorption near the edge.", "The shift exceeds the gap that it corrects, so the strength of the absorption near the edge is uncertain. Where that absorption is strong, the index is uncertain too, even at long wavelengths. In a magnet one shift for all transitions is crude, and those within an ion's own shell, which colour many such crystals, are missing.", "The remaining notes are on the crystal's structure and ground state.", "The crystal's relaxation began in space group P-31m with 9 atoms in the primitive cell, and didn't keep that symmetry.", "The magnetic order is undecided, since an order that lay near or below parallel spins in rougher runs has no final run on this structure."]}, "run_times": {"this_property": ["HSE06 single point with band energies, 3 runs (9 atoms, 24 k-points, spin-polarised): from 21 s to 56 s (both of those: bands at 6 k-points) on 16 vCPUs (Intel Xeon), summing to 1.9 min.", "PBEsol+U single point, 2 runs (9 atoms, 12 k-points, spin-polarised): 9 s each on 4 vCPUs (Intel Xeon).", "PBEsol+U search for the lowest filling of the orbitals (9 atoms, 12 k-points, spin-polarised, light settings): 8 s on 4 vCPUs (Intel Xeon).", "r²SCAN+U+rVV10 single point with independent-particle optics (9 atoms, 144 k-points, 72-point k-mesh for the optics, 110 bands, k·p interpolation between the k-points, spin-polarised): 73 s on 16 vCPUs (Intel Xeon).", "r²SCAN+U+rVV10 single point with independent-particle optics (9 atoms, 144 k-points, 1 k-point for the optics, 23 empty bands, spin-polarised): 39 s on 16 vCPUs (Intel Xeon).", "Together these used 61 vCPU-minutes."]}}